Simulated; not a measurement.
{"property": "XPS core-level shifts at a defect", "host": "crystalline InGaZnO₄, with Ga and Zn ordered in rows", "formula": "InGaZnO4", "space_group": "P2/m", "defect": "Al on a site of Ga next to an interstitial O", "symbol": "Al_Ga–O_i(-2)", "charge": -2, "series": ["Core-level shifts of Al in crystalline InGaZnO₄, with Ga and Zn ordered in rows", "Core-level shifts of the host's atoms around a guest on a site of Ga next to an interstitial O in crystalline InGaZnO₄, with Ga and Zn ordered in rows"], "method": "Every value is calculated by DFT, and not measured, in the plane-wave PAW program VASP 6.6.1. The cell has 168 sites, on a lattice from r²SCAN in our DFT code, with one mean-value k-point, a cutoff of 410 eV, a finer grid for the density than usual and the PAW files Al_GW, Ga_d_GW, In_d, O and Zn. The start is the lowest state of this charge in an earlier search of many sites, shapes and spins, in r²SCAN and HSE06. Its relaxation is in the meta-GGA r²SCAN, as a closed shell. That state's bonds, charges and core levels are used to choose at most three atoms, within 5.5 Å of the defect. On that structure, r²SCAN, the screened hybrid HSE06 and the GGA PBEsol give each one's binding energy as the difference of two total energies (ΔSCF), without and with a whole core hole. Its electron leaves the cell, the valence electrons relax, and the atoms and the other core electrons are held. The hole has no spin, and there is no spin–orbit coupling. Such an energy holds a constant of the PAW file, so only its shift is given, from a reference in the same supercell. Our own code aligns each cell with the perfect one by its far atoms' core levels, and takes out the potential of a charged defect's images, as Kumagai and Oba's point charges (Phys. Rev. B 89, 195205) in the crystal's calculated static permittivity. Bader charges are from critic2, with the smooth valence density summed in the whole density's basins, so they can differ from all-electron ones. The warm-ups start from neutral atoms' density, which in a charged cell draws a harmless warning from VASP's mixer (BRMIX).", "definitions": "A positive shift is to a higher binding energy. It's that between two peaks of one sample, with one Fermi level, in the limit of few defects. A defect that moves the Fermi level also moves all the peaks together, which isn't counted. A charged defect's own potential is counted, with no screening by free carriers or by a nearby defect of the other sign. The initial-state part is from the Kohn–Sham core level in the ground state, and the screening part is the rest, which is negative where the electrons screen the hole better than at the reference. The final state is the one that an SCF with a closed shell reached, and there are no satellites, widths or intensities. Few atoms lie beside a dilute defect, so a shift doesn't show that its peak could be seen. A small v is a vacancy.", "lab_check": "This method missed its lab check, whose mark was a mean miss of 25%. On 36 shifts of a host's atom with one or two known bonds changed, r²SCAN's mean miss was 0.63 eV, or 56% of the measured shifts' mean size (59% in HSE06 and 52% in PBEsol). Of the 34 that were measured at 0.3 eV or more, it gave 33 the right sign and 1 almost no shift, but it gave the smaller shift of Si–H in silicon the wrong sign. All are lines of O, C, Si, Ge or As, so no metal's line was checked, and none was measured at a lone defect in a bulk crystal. They are of the same bond at a surface, at an interface or in a film, where its strain, screening and charge differ. Our shift was too large in 13 of the 14 where our defect was charged (mostly O–H), and too small in 15 of the 22 where it was neutral. On 6 shifts between two forms of a guest, mostly in heavily doped or implanted samples, r²SCAN's mean miss was 2.55 eV (89%), with every sign right. Most of that miss is from two shifts in SiO₂ between forms of opposite charge, which it made about 2.5 times too large.", "known_error": "In our tests in r²SCAN, a cell about twice as large moved 35 shifts at 16 charged defects by a mean 0.02 eV (1.5% of their mean size) and at most 0.08, and 12 shifts at 6 neutral ones by a mean 0.04 eV (6%) and at most 0.15, at a deep defect in silicon. A cutoff of 600 eV with harder PAW files for the light elements moved 20 shifts by a mean 0.01 eV (0.7%). Like atoms' core levels in the perfect cells differ by up to 0.04 eV, and mostly by under 0.01, so a shift of under 0.1 eV means little. Searching 61 defects again, with three times the random moves, found a lower state at 7 of their 183 stable charges (4%).", "notes": ["In our tests on a few gas molecules, the frozen core of this PAW file for Al put two Al 2p shifts a mean 0.15 eV (12%) off all-electron ΔSCF's in PySCF."], "lines": [{"line": "Al 2p", "atom": "Al2", "which": "the defect's own Al", "neighbours_in_r²SCAN": "5 O at 1.74 to 2.12 Å", "Bader_charge_in_r²SCAN_e": 2.5, "against": "the line of Al_Ga(0) in the same crystal", "shift_eV": {"r²SCAN": -0.98, "HSE06": -0.99, "PBEsol": -0.95}, "agreement_between_methods": "The three methods agree on the sign. They span 0.04 eV, or 4% of their mean size.", "parts_in_r²SCAN_eV": {"initial_state": -0.98, "screening": 0.0}, "alignment_and_images_included_in_r²SCAN_eV": -0.51, "reference_sites_in_r²SCAN": [{"neighbours": "5 O at 1.80 to 2.08 Å", "Bader_charge_e": 2.5}]}, {"line": "O 1s", "atom": "O1", "which": "part of the defect itself, on no site of O's own or sharing one", "neighbours_in_r²SCAN": "1 Ga at 1.87 Å, 3 Zn at 1.98 to 2.15 Å and 1 O at 2.42 Å", "Bader_charge_in_r²SCAN_e": -1.29, "against": "the mean line of O's sites in the perfect crystal", "shift_eV": {"r²SCAN": -2.16, "HSE06": -2.2, "PBEsol": -1.98}, "agreement_between_methods": "The three methods agree on the sign. They span 0.22 eV, or 10% of their mean size.", "parts_in_r²SCAN_eV": {"initial_state": -2.12, "screening": -0.04}, "alignment_and_images_included_in_r²SCAN_eV": -0.52, "reference_sites_in_r²SCAN": [{"share": 0.25, "neighbours": "2 Ga at 1.88 to 2.15 Å and 2 Zn at 1.97 to 1.98 Å", "Bader_charge_e": -1.3, "shift_from_the_mean_eV": 0.07}, {"share": 0.25, "neighbours": "2 Ga at 1.89 to 1.90 Å and 2 Zn at 1.99 to 2.34 Å", "Bader_charge_e": -1.3, "shift_from_the_mean_eV": 0.27}, {"share": 0.25, "neighbours": "1 Zn at 1.98 Å and 3 In at 2.15 to 2.17 Å", "Bader_charge_e": -1.28, "shift_from_the_mean_eV": -0.24}, {"share": 0.25, "neighbours": "1 Ga at 1.94 Å and 3 In at 2.21 to 2.23 Å", "Bader_charge_e": -1.3, "shift_from_the_mean_eV": -0.1}]}, {"line": "Ga 2p", "atom": "Ga6", "which": "of the Ga at and around the defect, the one with the largest initial-state shift, which is on or near a site of its own, 1.9 Å from the nearest part of the defect", "neighbours_in_r²SCAN": "5 O at 1.87 to 1.97 Å", "Bader_charge_in_r²SCAN_e": 1.92, "against": "the line of Ga in the perfect crystal", "shift_eV": {"r²SCAN": -1.06, "HSE06": -1.1, "PBEsol": -1.01}, "agreement_between_methods": "The three methods agree on the sign. They span 0.09 eV, or 9% of their mean size.", "parts_in_r²SCAN_eV": {"initial_state": -1.04, "screening": -0.02}, "alignment_and_images_included_in_r²SCAN_eV": -0.52, "reference_sites_in_r²SCAN": [{"neighbours": "5 O at 1.88 to 2.15 Å", "Bader_charge_e": 1.93}]}], "structure_in_r²SCAN": {"shape": "One O lies between the sites, with 1 Ga at 1.87 Å, 3 Zn at 1.98 to 2.15 Å and 1 O at 2.42 Å. One Al lies on a 5-fold site of Ga, with 5 O at 1.74 to 2.12 Å. Those two atoms are 3.85 Å apart. Of the host's other atoms, these have drawn together: In–O from 3.27 to 2.49 Å and O–In from 3.38 to 2.24 Å.", "largest_force_eV_per_Å": 0.03, "triplet_above_the_closed_shell_at_this_structure_and_k_point_eV": 2.24, "nearest_and_most_shifted_atoms": {"columns": "atom, x, y and z (Å from the defect's middle), Bader charge (e), and initial-state shift (eV; Al 2p, Ga 2p, O 1s and Zn 2p) from its own site in the perfect crystal, or for one of the defect's own atoms from its reference", "rows": ["O1 -1.517 0.993 -0.647 -1.29 -2.12", "Al2 1.517 -0.992 0.647 +2.50 -0.98", "O3 0.053 -0.092 0.892 -1.46 -1.81", "O4 3.009 -0.060 0.304 -1.44 -0.77", "O5 1.488 -2.784 0.375 -1.44 -0.70", "Ga6 -0.395 1.805 0.613 +1.92 -1.04", "O7 1.632 -1.065 2.527 -1.40 -0.98", "Zn8 -0.356 0.071 -1.955 +1.33 -0.91", "O9 1.351 -0.870 -1.464 -1.36 -0.49", "Zn10 -1.881 2.722 -1.840 +1.36 -0.91", "Zn11 -1.834 -0.812 0.471 +1.35 -0.90", "O12 -1.902 3.076 0.533 -1.31 -1.35", "Zn13 -3.518 1.906 0.529 +1.35 -0.80", "O14 -2.083 -1.126 -1.858 -1.31 -1.22", "O15 -0.056 2.056 -2.396 -1.30 -1.45", "O16 -3.717 -0.069 0.240 -1.31 -0.95", "O17 1.711 3.047 -3.880 -1.30 -0.98"]}, "references": {"Al_Ga(0)": "One Al lies on a 5-fold site of Ga, with 5 O at 1.80 to 2.08 Å."}, "primitive_cell_Å": ["6.6346 0.0248 0.0275", "-1.6479 2.8543 0.0000", "1.6985 0.9806 8.6074"], "supercell_matrix": [[-2, -3, 1], [0, 3, -1], [-1, -3, -1]], "nearest_image_Å": 13.2}, "run_times": ["r²SCAN relaxation in VASP, with core levels and a triplet's single point, 2 runs (168 to 169 atoms): 3,347 to 4,594 s each on 16 vCPUs (AMD EPYC).", "r²SCAN relaxation of the perfect cell in VASP, with core levels (168 atoms): 1,183 s on 16 vCPUs (AMD EPYC).", "r²SCAN single point in VASP, and its Bader charges in critic2, 3 runs (168 to 169 atoms): 760 to 1,467 s each on 16 vCPUs (AMD EPYC).", "r²SCAN single points without a core hole and with each, in VASP, from a semilocal warm-up, 4 runs (168 to 169 atoms): 829 to 6,921 s each on 16 vCPUs (AMD EPYC, Intel Xeon).", "HSE06 single point without a core hole, in VASP, from a semilocal warm-up, 3 runs (168 to 169 atoms): 3,447 to 4,202 s each on 16 vCPUs (AMD EPYC).", "HSE06 single point with a core hole, in VASP, from a semilocal warm-up, 9 runs (168 to 169 atoms): 2,747 to 4,189 s each on 16 vCPUs (AMD EPYC, Intel Xeon).", "PBEsol single points without a core hole and with each, in VASP, from a semilocal warm-up, 4 runs (168 to 169 atoms): 487 to 3,202 s each on 16 vCPUs (AMD EPYC).", "PBEsol single point without a core hole, in VASP, from a semilocal warm-up (168 atoms): 293 s on 16 vCPUs (AMD EPYC)."]}